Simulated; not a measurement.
{"material": "Bi₂Te₃ on SnS₂", "family": "stacked monolayers of unlike semiconductors", "design": {"first": "SnS2", "second": "Bi2Te3"}, "what": "The band offsets of one monolayer on another. The barrier for an electron is the second sheet's conduction edge less the first's, and for a hole the first's valence edge less the second's. Where a sheet's two faces are of different elements, the one named last faces the other sheet. A polar sheet's free structure may be given either way up. No sheet's stability was tested. Structures are Cartesian, in Å.", "method": "The programs are VASP 6.6.1 (our patched build r9) and our DFT code, both without spin polarisation. Each free sheet is relaxed in r²SCAN+rVV10 in VASP, within its structure type, after a rough relaxation in PBEsol. Its band edges against the vacuum are from HSE06 in VASP, plus a shift by spin–orbit coupling. Its r²SCAN edges, which are given for comparison, are also VASP's, without the coupling. For SnS₂, the spin–orbit shift is from r²SCAN in VASP. For Bi₂Te₃, the spin–orbit shift is the difference between HSE06's bands with and without the coupling, in our DFT code. That sheet's bands are then interpolated onto a finer k-mesh, with the help of r²SCAN's bands with the coupling, also from our DFT code. A slightly strained common cell gives the spacing, the binding and the dipole that joining makes, which is added to the offsets. The stack is relaxed in r²SCAN+rVV10 in VASP, with no dipole correction. Its binding and dipole are from single points in r²SCAN+rVV10 in our DFT code, with a dipole correction and without spin–orbit coupling. The common cell stands for a twisted or incommensurate stack, on which the spacing and binding depend. The sheets' mixing of states and screening of each other are left out, as are excitons, and an alloy is one ordered cell. The check against measurements used only VASP, with spin–orbit shifts from r²SCAN, so the steps in our DFT code are untested against measurement.", "check_against_measurements": {"summary": "No barrier for electrons was scored against a measurement in this family. Five between dichalcogenides of Mo, W or Pt were missed by 0.07 eV on average (Baranowski 2017, Li 2021, Catanzaro 2023, Zhao 2024, Zhang 2025). The one that was found for another sheet, from MoS₂ into BN, is converted from two measurements for holes that disagree (Xing 2020, Huberich 2026), and the calculation is 1.3 eV under their mean. The barrier for holes failed its check, mostly through doubtful measurements that it missed by up to 2.8 eV, as from WSe₂ into SnS₂ (Zribi 2019). It was 0.4 to 0.5 eV too small into BN from three dichalcogenides (Ulstrup 2019, Sushko 2020, Magorrian 2022), and 0.4 too large from MoSe₂ into PbI₂ (Xiao 2020). From WS₂ into GaS it is 0.97 eV, against 0.58 for stoichiometric GaS and 0.92 for a sulphur-poor film (Lu 2021). The least change below is a guess from those misses. No binding energy was checked.", "properties": {"barrier for electrons": {"bar": "unchecked", "least_change_taken_as_resolved": "0.6 eV"}}, "failed": {"barrier for holes": "an error in a change of 1.12 eV, against a bar of 0.35 and 1.07 for predicting no change, mostly through three doubtful measurements among nine"}}, "caution": "Some of these results are doubtful; see the notes after them.", "first": {"name": "SnS2", "formula": "SnS2", "structure_type": "octahedra, like CdI₂", "edges_against_the_facing_vacuum_eV": {"r2SCAN": {"valence": -7.094, "conduction": -5.125}, "HSE06": {"valence": -7.396, "conduction": -4.936}, "HSE06_with_spin_orbit_shift": {"valence": -7.391, "conduction": -4.934}}, "edges_in_this_cell's_zone": ["0.28 Å⁻¹ from Γ", "M"], "gap_eV": 2.457, "least_direct_gap_eV": 2.74, "vacuum_rise_from_far_to_facing_side_eV": 0.0, "before_relaxing": {"symbols": ["S", "Sn", "S"], "cell": [[3.4892, 0.0, 0.0], [-1.7446, 3.021736, 0.0], [0.0, 0.0, 16.753491]], "positions": [[-0.0, 2.014491, 7.0], [0.0, 0.0, 8.376745], [1.7446, 1.007245, 9.753491]]}, "relaxed": {"symbols": ["S", "Sn", "S"], "cell": [[3.656027, 0.0, 0.0], [-1.828014, 3.166213, 0.0], [0.0, 0.0, 16.933342]], "positions": [[-0.0, 2.110808, 7.0], [-0.0, 0.0, 8.466671], [1.828014, 1.055404, 9.933342]]}}, "second": {"name": "Bi2Te3", "formula": "Bi2Te3", "structure_type": "five planes, like Bi₂Te₃", "edges_against_the_facing_vacuum_eV": {"r2SCAN": {"valence": -5.629, "conduction": -4.309}, "HSE06": {"valence": -5.79, "conduction": -4.307}, "HSE06_with_spin_orbit_shift": {"valence": -5.586, "conduction": -5.146}}, "edges_in_this_cell's_zone": ["0.28 Å⁻¹ from Γ", "Γ"], "gap_eV": 0.439, "least_direct_gap_eV": 0.609, "vacuum_rise_from_far_to_facing_side_eV": -0.0, "before_relaxing": {"symbols": ["Te", "Bi", "Te", "Bi", "Te"], "cell": [[4.5, 0.0, 0.0], [-2.25, 3.897114, 0.0], [0.0, 0.0, 20.0]], "positions": [[0.0, 0.0, 7.0], [0.0, 2.598076, 8.5], [2.25, 1.299038, 10.0], [0.0, 0.0, 11.5], [0.0, 2.598076, 13.0]]}, "relaxed": {"symbols": ["Te", "Bi", "Te", "Bi", "Te"], "cell": [[4.37051, 0.0, 0.0], [-2.185255, 3.784972, 0.0], [0.0, 0.0, 21.554565]], "positions": [[0.0, 0.0, 7.0], [-0.0, 2.523315, 8.7212], [2.185255, 1.261657, 10.777283], [-0.0, 0.0, 12.833365], [0.0, 2.523315, 14.554565]]}}, "alignment": "type I, with both carriers lowest in Bi₂Te₃", "barriers_from_first_into_second_eV": {"electron": -0.346, "hole": -1.672}, "stack": {"principal_strains": [[0.0178, 0.0178], [-0.0169, -0.0169]], "spacing_A": 3.417, "rigid_binding_meV_per_A2": 12.73, "rise_of_second_sheet_by_the_dipole_eV": -0.133, "before_relaxing": {"symbols": ["S", "Sn", "S", "S", "Sn", "S", "S", "Sn", "S", "S", "Sn", "S", "Te", "Bi", "Te", "Bi", "Te", "Te", "Bi", "Te", "Bi", "Te", "Te", "Bi", "Te", "Bi", "Te"], "cell": [[7.442117, 0.0, 0.0], [-3.721059, 6.445063, 0.0], [0.0, 0.0, 27.979907]], "positions": [[0.0, 2.148353, 7.0], [0.0, 0.0, 8.466671], [1.86053, 1.074177, 9.933342], [-1.86053, 5.370885, 7.0], [-1.86053, 3.222531, 8.466671], [0.0, 4.296708, 9.933342], [3.721058, 2.148353, 7.0], [3.721058, 0.0, 8.466671], [5.581588, 1.074177, 9.933342], [1.860529, 5.370885, 7.0], [1.860529, 3.222531, 8.466671], [3.721058, 4.296708, 9.933342], [4.031058, 2.318354, 20.979907], [2.790705, 0.17, 19.258707], [1.550353, 2.318354, 17.202624], [4.031058, 2.318354, 15.146542], [2.790705, 0.17, 13.425342], [0.309999, 4.466708, 20.979907], [-0.930353, 2.318354, 19.258707], [-2.170706, 4.466709, 17.202624], [0.309999, 4.466708, 15.146542], [-0.930353, 2.318354, 13.425342], [0.31, 0.17, 20.979907], [2.790705, 4.466708, 19.258707], [5.271411, 0.17, 17.202624], [0.31, 0.17, 15.146542], [2.790705, 4.466708, 13.425342]]}, "relaxed": {"symbols": ["S", "Sn", "S", "S", "Sn", "S", "S", "Sn", "S", "S", "Sn", "S", "Te", "Bi", "Te", "Bi", "Te", "Te", "Bi", "Te", "Bi", "Te", "Te", "Bi", "Te", "Bi", "Te"], "cell": [[7.442117, 0.0, 0.0], [-3.721059, 6.445063, 0.0], [0.0, 0.0, 27.98566]], "positions": [[-0.011611, 2.152327, 7.0], [-0.00132, 0.001673, 8.442046], [1.839927, 1.09237, 9.891436], [-1.851057, 5.379024, 7.002375], [5.587461, 3.219731, 8.447074], [0.005481, 4.299848, 9.909767], [3.719559, 2.143573, 7.005261], [3.719016, -0.001381, 8.452743], [5.571961, 1.056078, 9.899452], [1.863858, 5.363226, 7.002238], [1.858904, 3.225321, 8.446546], [3.749041, 4.293368, 9.879323], [4.030505, 2.318363, 20.981632], [2.78897, 0.169033, 19.233039], [1.554552, 2.31309, 17.149077], [4.034022, 2.315134, 15.066581], [2.805802, 0.151935, 13.310047], [0.309271, 4.466708, 20.98566], [-0.929551, 2.319574, 19.232978], [-2.180436, 4.466377, 17.151433], [0.306877, 4.466061, 15.066592], [-0.919895, 2.332043, 13.30239], [0.310215, 0.169787, 20.984445], [2.791941, 4.466484, 19.231603], [5.275594, 0.175659, 17.145487], [0.310158, 0.173929, 15.06214], [2.76345, 4.471284, 13.324711]]}}, "notes_on_the_results": {"warnings": ["One barrier is too near zero for this method to settle the type of alignment."]}, "run_times": ["HSE06 bands of a free sheet in our DFT code, on 12×12 k-points (5 atoms): 51 s on 16 vCPUs (AMD EPYC).", "HSE06 bands of a free sheet with spin–orbit coupling in our DFT code, on 12×12 k-points (5 atoms): 3,155 s on 16 vCPUs (Intel Xeon).", "r²SCAN bands of a free sheet with spin–orbit coupling in our DFT code, on 24×24 k-points (5 atoms): 75 s on 16 vCPUs (Intel Xeon).", "single point in r²SCAN+rVV10, in our DFT code, 3 runs (12 to 27 atoms): 7 to 17 s each on 8 vCPUs (AMD EPYC)."]}